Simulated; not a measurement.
{"formula": "Ag3SCl", "space_group": "P2_1", "property": "spin–orbit splittings at the band edges", "method": {"name": "r²SCAN with spin–orbit coupling", "program": "dft", "known_error": "In our tests on 11 semiconductors with no atom heavier than tellurium, r²SCAN's split-off energies were typically 5% under the measured ones (in Carrier and Wei, arXiv:cond-mat/0403409), while its gaps are usually too narrow, and its spin splittings have had only one test against measurement (Sakano et al., arXiv:1205.3005)."}, "notes": ["The bands, and so the gap, were made self-consistent with spin–orbit coupling, with no atom moved.", "Coordinates of k are in the reciprocal axes of the conventional cell.", "The remaining notes are on the crystal's structure and ground state.", "r²SCAN puts Cu's and Ag's filled d levels too high, so such a compound's gap is typically 0.6 to 1.1 eV too narrow, and can close."], "caution": "Some of these results are doubtful; see the notes after them.", "structure": {"cell": {"a": 4.382, "b": 4.826, "c": 10.259, "beta": 90.15}, "sites": [["Ag", "2a", 0.137, 0, 0.4487], ["Ag", "2a", 0.1808, 0.7009, 0.866], ["Ag", "2a", 0.3426, 0.1972, 0.7121], ["S", "2a", 0.3484, 0.6981, 0.6371], ["Cl", "2a", 0.1992, 0.6959, 0.1092]], "relaxed_in": "r²SCAN", "starting_structure": "a calculated one from the Alexandria database"}, "values": {"r²SCAN_gap_without_the_coupling_eV": 0.72, "r²SCAN_gap_with_the_coupling_eV": 0.69, "valence_top_at": "near k = (0, 0.49, 0)", "conduction_bottom_at": "Γ", "valence_spin_splitting_meV": 4, "valence_spin_splitting_coefficient_α_eV_Å": 0.14, "conduction_spin_splitting_meV": 0, "conduction_spin_splitting_coefficient_α_eV_Å": 0.09}, "ground_state": {"method": "r²SCAN", "program": "dft", "energy_above_hull_meV_per_atom": 15, "magnetic_order": "none"}, "notes_on_the_results": {"notes": ["r²SCAN's gap with the coupling, 0.69 eV, is well under HSE06's with spin–orbit coupling, 1.34, which can make the spin splittings many times too large.", "Without the coupling, neither edge is a threefold level that lies clear of the other bands, so no split-off energy is given.", "Spins at the valence edge: the band's two branches lie 3.8 meV apart. The edge lies 0.014 Å⁻¹ from the zone-boundary point k = (0, 0.5, 0), where time reversal makes them meet, and 1.3 meV higher than the band there. Near that point they part by 2αk, with a linear coefficient α of 0.14 eV Å along [0 1 0] and next to nothing across it. The spins keep mostly to one axis, along [0 1 0]. Their component along it makes up 100% of their squared length, with each direction of k weighted by its splitting squared. Rashba's pattern makes up 0% of the spins' squared length, with the same weights.", "Spins at the conduction edge: the band's two branches lie within 1 meV of each other. Near Γ they part by 2αk, with a linear coefficient α of 0.09 eV Å roughly along [1 0 0], under 0.05 along [0 1 0], and next to nothing at right angles to both. The spins mix Rashba's pattern with a radial one. Their component along any one axis makes up at most 88% of their squared length, with each direction of k weighted by its splitting squared. Rashba's pattern makes up 52% of the spins' squared length, with the same weights."]}, "run_times": {"this_property": ["r²SCAN+SOC single point with band energies (10 atoms, 64 k-points, with a search for the band edges over many further k-points): 72 s on 16 vCPUs (Intel Xeon)."]}}